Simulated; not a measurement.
{"formula": "KPO3", "space_group": "Pnma", "property": "effective masses", "method": {"name": "r²SCAN without spin–orbit coupling or phonons, as the bare bands' conductivity masses, averaged over each edge's carriers at 300 K", "program": "The DFT code and BoltzTraP2 26.3.1", "known_error": "We have no test on bands as narrow as its holes', whose masses depend strongly on the functional, and whose real carriers often hop as small polarons, while in our tests the electrons' masses of 12 semiconductors were 8% off HSE06's."}, "notes": ["A carrier's mass is the harmonic mean over directions.", "The distance to the next band is the least at one k-point, among the states within 0.1 eV of the edge.", "The remaining notes are on the crystal's structure and ground state.", "The gap in r²SCAN is typically 20 to 30% too narrow, by our tests."], "caution": "The crystal's structure or ground state is in some doubt; see the notes after the results.", "values": {"electron_mass_mₑ": 0.55, "electron_masses_by_direction_mₑ": {"along c": 0.52, "along a": 0.55, "along b": 0.57}, "electron_density_of_states_mass_mₑ": 0.54, "effective_density_of_conduction_states_at_300_K_per_cm3": 1e+19, "conduction_bottom_at": "Γ", "distance_to_the_next_conduction_band_eV": 0.85, "hole_mass_mₑ": 4.9, "hole_masses_by_direction_mₑ": {"along b": 2.3, "along c": 9.9, "along a": 15}, "hole_density_of_states_mass_mₑ": 9.3, "effective_density_of_valence_states_at_300_K_per_cm3": 7.1e+20, "valence_top_at": "Γ", "distance_to_the_next_valence_band_eV": 0.0}, "structure": {"cell": {"a": 4.451, "b": 5.832, "c": 12.434}, "sites": [["K", "4c", 0.2234, 0.25, 0.0918], ["P", "4c", 0.3286, 0.25, 0.8275], ["O", "4c", 0.1768, 0.25, 0.7094], ["O", "8d", 0.2316, 0.53, 0.384]], "relaxed_in": "r²SCAN", "starting_structure": "a calculated one from the Materials Project"}, "ground_state": {"method": "r²SCAN", "program": "dft", "energy_above_hull_meV_per_atom": 13, "magnetic_order": "none"}, "notes_on_the_results": {"notes": ["The remaining notes are on the crystal's structure and ground state.", "The crystal lies 13 meV per atom above another structure of this formula, one from the Materials Project in space group P2_1/c."]}, "run_times": {"this_property": ["r²SCAN single point with band energies, 5 runs (20 atoms, 36 k-points): from 7 s (bands at 42 k-points) to 18 s (bands at 320 k-points) on 16 vCPUs (AMD EPYC), summing to 66 s.", "r²SCAN single point with band energies, 2 runs (20 atoms, 36 k-points): 11 s (bands at 1 k-point) and 17 s (bands at 26 k-points) on 4 vCPUs (AMD EPYC).", "BoltzTraP2, band interpolation and Boltzmann transport (20 atoms, 6 bands, 397 irreducible k-points): 16 s on 4 vCPUs (AMD EPYC).", "Together these used 21 vCPU-minutes."]}}